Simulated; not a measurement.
{"title": "HF splitting its H–F bond over TiCl₂ and O, with a second HF as the proton's relay, on chlorinated rutile TiO₂(110), with 2.6 terminal Cl and 2.6 bridging Cl per nm², at site 2", "sort": "a cation's further halogenation", "process": "chemical etching, by neutral molecules or atoms in a vacuum, with no ions, light or solvent", "equation": "*TiCl₂ + *O + HF(g) + HF(g) → *TiCl₂–F + *O–H + HF(g), where F130 is shared with Ti103", "notation": "A star marks an atom that is bound to the rest of the solid, a dot a dangling bond, and (g) one molecule or atom in the gas. A cation is written with every halogen that touches it, shared ones included, and without its other anions, so that isn't its valence.", "surface": "chlorinated rutile TiO₂(110), with 2.6 terminal Cl and 2.6 bridging Cl per nm².", "molecules": ["HF, hydrogen fluoride"], "series": [{"series": "A molecule parts over two of the surface's atoms (the etchant: HF; the surface: chlorinated rutile TiO₂(110), with 2.6 terminal Cl and 2.6 bridging Cl per nm²; the site: 2; the cation's halogens: Cl₂; the atoms to which its halves are drawn: Ti and O)", "what_changes": "the proton's relay", "here": "HF"}, {"series": "A molecule parts over two of the surface's atoms (the etchant: HF; the proton's relay: HF; the cation's halogens: Cl₂; the atoms to which its halves are drawn: a cation and O)", "what_changes": "the surface and its site", "here": "chlorinated rutile TiO₂(110), with 2.6 terminal Cl and 2.6 bridging Cl per nm²; site 2, Ti and O"}], "method": {"slab": "The slab was cut from the bulk crystal, with 3 trilayers, of which the lowest is held. Some of the top layer's O were each exchanged for two Cl, at places that were sought with the learned potential PET-MAD and ranked in r²SCAN+rVV10. Its back has split water, which stands in for the crystal below. For this record DFT relaxed all but the 54 held atoms of the slab's 129 (Ti₃₆H₁₂O₇₅Cl₆), in a periodic cell of 10.97 by 10.97 Å at 72° (1.15 nm²) that is 27.5 Å high.", "dft": "Plane-wave PAW DFT, with a cutoff of 570 eV (around which the plane waves fade out), a 2×2 mesh of k-points shifted from Γ by 0.5 and 0.5 of a step, Gaussian smearing of 0.01 eV and a dipole correction. Each gas is one molecule in a box, at the same cutoff. Structures were converged on r²SCAN+rVV10's own forces, to 0.03 eV/Å unless a doubt says otherwise, by our optimiser, in which a learned potential only chooses the next point. Each energy is then a single point with a search for lower electronic states, magnetic ones included. The values in HSE06-D3(BJ), rev-vdW-DF2, RPBE and ωB97M-V are such single points on r²SCAN+rVV10's structures, and not those methods' own minima or saddles. RPBE has no dispersion term, so can put a state that dispersion binds, as it does a large adsorbed molecule, far too high.", "search": "Paths were searched with the potential PET-MAD (PET-MAD-S 1.6, learned from r²SCAN without spin), with D3(BJ) added. From 4 choices of reacting atoms it relaxed 179 poses with the bonds half made, tried to climb from 28 of them to saddles, and drove the bonds from 16 other starts, and found 8 paths, repeats included. 2 of the lowest paths were then tried in DFT. The record gives one that runs downhill from the gas if there is one, and otherwise the lowest, preferring those without side reactions. Each saddle has a negative curvature in DFT, and was followed down on both sides. A lower path, or another reaction altogether, may exist. Any barrier between the gas and the path's start wasn't searched for in DFT. Beside those counts, a second search from 40 new starts, with another learned potential, offered DFT no further path. The lowest product was also sought by a second search, from new starts.", "zero_point_terms": "They are harmonic, from the vibrations of 13 atoms at and around the reacting bonds, with all the others held.", "warnings": "The optimiser's points go through the program's interface for dynamics, which can warn of a trajectory's energy whenever the search jumps to an unrelated structure. A real change of electronic state at a given structure shows against its single point, and is then listed as a doubt."}, "known_errors": ["This sort of step hasn't been checked against measurements. Where 17 saddles from the same search were set against experiments, mostly for small molecules on silicon and metals, r²SCAN+rVV10's energy from the gas was off by 0.38 eV on average (70% of their mean size), and too low in 16.", "In a random 44 steps with a whole barrier, a harder search from another seed moved that by a mean 0.04 eV (3%), and lowered no highest saddle by over 0.05 eV, but in two it found only a barrier 0.3 or 0.5 eV (5 or 48%) higher. Of eight with a partial or stray path, it lowered one by 1.05 eV (75% of those barriers' mean). Of 11 with no barrier, it gave a saddle in one. ", "Energies are electronic ones, extrapolated to no smearing, with no zero-point, thermal or entropy terms and no spin–orbit coupling. They hold for this slab and coverage, and the slab's size wasn't varied for this case."], "doubts": ["Some of these results are doubtful; see the notes after them."], "reacting_bonds": {"mechanism_searched": "The molecule's F goes to Ti. Its H goes to O. The proton goes by way of a second HF, which takes it and gives up one of its own.", "site_and_mechanism": "over two bonded atoms", "bonds_to_form": ["Ti107–F130", "F132–H131", "O114–H133"], "bonds_to_break": ["F130–H131", "F132–H133"], "bonds_free_to_break_or_stay": ["Ti107–O114"]}, "outcome": "One saddle was found on the path. The reacting atom loses a halogen on the way, so the path doesn't end in the named product.", "values": [{"quantity": "barrier, for a later part of the step, on a path to another product", "definition": "The energy of the saddle less that of the adsorbed complex. The path itself starts 1.61 eV above the latter, and no barrier between those two was calculated.", "eV": {"r²SCAN+rVV10": 1.69, "HSE06-D3(BJ)": 1.75, "rev-vdW-DF2": 1.48, "RPBE": 1.25, "ωB97M-V": 1.68}, "agreement": "The slab's 4 methods with dispersion span 0.27 eV, or 16% of r²SCAN+rVV10's value.", "zero_point_term_to_add_eV": {"r²SCAN+rVV10": 0.04}}, {"quantity": "saddle's energy from the gas, for a later part of the step, on a path to another product", "definition": "The energy of the saddle less that of the reactants apart. It's negative where the saddle lies below the gas's level.", "eV": {"r²SCAN+rVV10": -0.28, "HSE06-D3(BJ)": 0.05, "rev-vdW-DF2": -0.11, "RPBE": 0.83, "ωB97M-V": -0.1}, "agreement": "The slab's 4 methods with dispersion disagree on the sign, and span 0.33 eV, or 118% of r²SCAN+rVV10's value. RPBE, without dispersion, has the opposite sign to r²SCAN+rVV10.", "zero_point_term_to_add_eV": {"r²SCAN+rVV10": 0.15}}, {"quantity": "reverse barrier, for a part of the step, with further reactions", "definition": "The energy of the saddle less that of the path's end. It isn't that of the equation as written, since other bonds have changed too (in the path's end, Ti107–Cl122 parted).", "eV": {"r²SCAN+rVV10": 1.45, "HSE06-D3(BJ)": 1.44, "rev-vdW-DF2": 1.24, "RPBE": 0.92, "ωB97M-V": 1.45}, "agreement": "The slab's 4 methods with dispersion span 0.21 eV, or 14% of r²SCAN+rVV10's value.", "zero_point_term_to_add_eV": {"r²SCAN+rVV10": -0.04}}, {"quantity": "adsorption energy", "definition": "The energy of the adsorbed complex less that of the reactants apart. It's negative where the gas binds, before it reacts. Only places near the reacting sites were searched.", "eV": {"r²SCAN+rVV10": -1.98, "HSE06-D3(BJ)": -1.71, "rev-vdW-DF2": -1.58, "RPBE": -0.43, "ωB97M-V": -1.78}, "agreement": "The slab's 4 methods with dispersion agree on the sign, and span 0.40 eV, or 20% of r²SCAN+rVV10's value. RPBE, without dispersion, has the same sign as r²SCAN+rVV10.", "zero_point_term_to_add_eV": {"r²SCAN+rVV10": 0.11}}, {"quantity": "reaction energy, with further reactions", "definition": "The energy of the products apart less that of the reactants apart. It's negative where the step releases energy. The surface after was relaxed from this path's end, and may not be in its lowest form. It isn't that of the equation as written, since other bonds have changed too (in the surface after the step, Ti107–Cl122 parted).", "eV": {"r²SCAN+rVV10": -0.64, "HSE06-D3(BJ)": -0.44, "rev-vdW-DF2": -0.45, "RPBE": 0.23, "ωB97M-V": -0.57}, "agreement": "The slab's 4 methods with dispersion agree on the sign, and span 0.20 eV, or 31% of r²SCAN+rVV10's value. RPBE, without dispersion, has the opposite sign to r²SCAN+rVV10.", "zero_point_term_to_add_eV": {"r²SCAN+rVV10": 0.14}}, {"quantity": "reaction energy before anything leaves, with further reactions", "definition": "The energy of the path's end less that of the reactants apart. It isn't that of the equation as written, since other bonds have changed too (in the path's end, Ti107–Cl122 parted).", "eV": {"r²SCAN+rVV10": -1.74, "HSE06-D3(BJ)": -1.4, "rev-vdW-DF2": -1.34, "RPBE": -0.09, "ωB97M-V": -1.55}, "agreement": "The slab's 4 methods with dispersion agree on the sign, and span 0.40 eV, or 23% of r²SCAN+rVV10's value. RPBE, without dispersion, has the same sign as r²SCAN+rVV10.", "zero_point_term_to_add_eV": {"r²SCAN+rVV10": 0.18}}, {"quantity": "desorption energy of what leaves, with further reactions", "definition": "The energy of the products apart less that of the path's end. It includes the surface's relaxation afterwards, and no barrier to it was searched for. It isn't that of the equation as written, since other bonds have changed too (in the surface after the step, Ti107–Cl122 parted; in the path's end, Ti107–Cl122 parted).", "eV": {"r²SCAN+rVV10": 1.1, "HSE06-D3(BJ)": 0.96, "rev-vdW-DF2": 0.89, "RPBE": 0.33, "ωB97M-V": 0.98}, "agreement": "The slab's 4 methods with dispersion agree on the sign, and span 0.21 eV, or 19% of r²SCAN+rVV10's value. RPBE, without dispersion, has the same sign as r²SCAN+rVV10.", "zero_point_term_to_add_eV": {"r²SCAN+rVV10": -0.04}}], "states": {"about": "All of these are r²SCAN+rVV10's, unless a key names another method. An atom's number is its place in the cell, and a bonded neighbour is any atom within about 1.3 times the sum of the covalent radii, which at a saddle can be a mere contact. Energies count from the surface before the step, with any arriving gas far away. An imaginary wavenumber is from DFT's curvature along a direction that the optimiser's model gave, so its size is a lower limit. Stiff vibrations are the harmonic ones above 1300 cm⁻¹, of the atoms around the reacting bonds alone. A slab's gap and edges are those of the whole thin slab at its k-points, surface states and underside included, so they aren't the material's own. Those points omit Γ, so they can overstate even the slab's gap, and serve only to compare states. Where a molecule has no bound empty level, its LUMO is a state of its box. The dipole is the whole cell's, and is positive where its positive end is on top.", "in_order": [{"state": "the surface before the step", "is": "a minimum", "lengths_Å": {"Ti107–O114": 2.01}, "bonded_neighbours_Å": {"Ti107": "O92 1.83, O96 1.84, O119 1.96, O114 2.01, Cl122 2.47, Cl126 2.50", "O114": "Ti102 1.94, Ti97 1.97, Ti107 2.01"}, "bader_charges_e": {"Ti107": 2.29, "O114": -1.23}, "gap_eV": {"r²SCAN+rVV10": 2.16, "HSE06-D3(BJ)": 3.14}, "band_edges_from_the_vacuum_eV": {"r²SCAN+rVV10": {"highest_filled": -8.24, "lowest_empty": -6.08}, "HSE06-D3(BJ)": {"highest_filled": -8.82, "lowest_empty": -5.68}}, "dipole_e_Å": -1.05}, {"state": "the first arriving gas", "is": "a molecule of HF", "lengths_Å": {"F130–H131": 0.92}, "stiff_vibrations_per_cm": [4095], "bonded_neighbours_Å": {"F130": "H131 0.92", "H131": "F130 0.92"}, "bader_charges_e": {"F130": -0.72, "H131": 0.72}, "homo_lumo_gap_eV": {"r²SCAN+rVV10": 9.73, "HSE06-D3(BJ)": 10.74}}, {"state": "the second arriving gas", "is": "a molecule of HF", "lengths_Å": {"F132–H133": 0.92}, "stiff_vibrations_per_cm": [4095], "bonded_neighbours_Å": {"F132": "H133 0.92", "H133": "F132 0.92"}, "bader_charges_e": {"F132": -0.72, "H133": 0.72}, "homo_lumo_gap_eV": {"r²SCAN+rVV10": 9.73, "HSE06-D3(BJ)": 10.74}}, {"state": "the adsorbed complex", "is": "a minimum off the path, the lowest that was found with the gas whole, which may lie at another site", "energy_eV": -1.98, "lengths_Å": {"F132–H131": 4.03, "F130–H131": 1.0, "F132–H133": 1.0, "F130–Ti102": 2.12, "F132–Ti97": 2.13}, "stiff_vibrations_per_cm": [2567, 2618], "bonded_neighbours_Å": {"Ti97": "O85 1.83, O118 1.93, O117 1.94, O109 1.95, O114 1.96, F132 2.13", "Ti102": "O90 1.87, O111 1.93, O114 1.93, O120 1.94, O117 1.95, F130 2.12", "F130": "H131 1.00, Ti102 2.12", "H131": "F130 1.00", "F132": "H133 1.00, Ti97 2.13", "H133": "F132 1.00"}, "bader_charges_e": {"Ti97": 2.37, "Ti102": 2.37, "F130": -0.74, "H131": 0.7, "F132": -0.74, "H133": 0.69, "sum over the atoms from the gas": -0.1}, "gap_eV": {"r²SCAN+rVV10": 2.31, "HSE06-D3(BJ)": 3.33}, "dipole_e_Å": -1.03, "other_bonds_since_the_reactants": "Ti97–F132 and Ti102–F130 formed"}, {"state": "the path's start", "is": "a minimum", "energy_eV": -0.36, "lengths_Å": {"Ti107–F130": 2.29, "F132–H131": 1.37, "O114–H133": 2.82, "F130–H131": 1.01, "F132–H133": 0.96, "Ti107–O114": 2.01}, "other_bonds_since_the_reactants": "Ti101–Cl122 and Ti103–F130 formed, and O89–Ti101, Ti103–Cl122 and Ti107–Cl122 parted"}, {"state": "the saddle", "is": "a saddle", "energy_eV": -0.28, "lengths_Å": {"Ti107–F130": 2.34, "F132–H131": 1.42, "O114–H133": 2.06, "F130–H131": 0.99, "F132–H133": 0.95, "Ti107–O114": 2.05}, "angles_deg": {"H131–F130–Ti107": 111, "O114–Ti107–F130": 81, "F130–H131–F132": 162, "H133–F132–H131": 96, "F132–H133–O114": 125, "Ti107–O114–H133": 99}, "imaginary_wavenumber_per_cm": 318, "stiff_vibrations_per_cm": [2763, 3616], "bonded_neighbours_Å": {"Ti107": "O96 1.77, O92 1.83, O119 1.91, O114 2.05, F130 2.34, Cl126 2.46", "O114": "Ti102 1.99, Ti97 2.01, Ti107 2.05", "F130": "H131 0.99, Ti103 2.22, Ti107 2.34", "H131": "F130 0.99", "F132": "H133 0.95", "H133": "F132 0.95"}, "bader_charges_e": {"Ti107": 2.28, "O114": -1.27, "F130": -0.79, "H131": 0.77, "F132": -0.73, "H133": 0.74}, "gap_eV": {"r²SCAN+rVV10": 1.48, "HSE06-D3(BJ)": 2.38}, "dipole_e_Å": -0.98, "other_bonds_since_the_reactants": "Ti101–Cl122 and Ti103–F130 formed, and O89–Ti101, Ti103–Cl122 and Ti107–Cl122 parted"}, {"state": "the path's end", "is": "a minimum", "energy_eV": -1.74, "lengths_Å": {"Ti107–F130": 2.02, "F132–H131": 1.04, "O114–H133": 0.97, "F130–H131": 3.55, "F132–H133": 2.09, "Ti107–O114": 2.16}, "stiff_vibrations_per_cm": [1988, 3636], "bonded_neighbours_Å": {"Ti107": "O92 1.82, O96 1.82, O119 1.85, O114 2.16, F130 2.02, Cl126 2.49", "O114": "H133 0.97, Ti102 2.10, Ti97 2.15, Ti107 2.16", "F130": "Ti103 1.96, Ti107 2.02", "H131": "F132 1.04, Cl127 1.68", "F132": "H131 1.04, Ti97 2.14", "H133": "O114 0.97"}, "bader_charges_e": {"Ti107": 2.31, "O114": -1.28, "F130": -0.72, "H131": 0.66, "F132": -0.75, "H133": 0.62}, "gap_eV": {"r²SCAN+rVV10": 1.65, "HSE06-D3(BJ)": 2.56}, "dipole_e_Å": -1.04, "other_bonds_since_the_reactants": "Ti97–F132, Ti101–Cl122, Ti103–F130 and Cl127–H131 formed, and O89–Ti101, Ti103–Cl122 and Ti107–Cl122 parted"}, {"state": "the surface after the step", "is": "a minimum", "lengths_Å": {"Ti107–F130": 2.01, "O114–H133": 0.97, "Ti107–O114": 2.2}, "stiff_vibrations_per_cm": [3649], "bonded_neighbours_Å": {"Ti107": "O92 1.82, O96 1.83, O119 1.84, O114 2.20, F130 2.01, Cl126 2.49", "O114": "H133 0.97, Ti97 2.12, Ti102 2.14, Ti107 2.20", "F130": "Ti103 1.96, Ti107 2.01", "H133": "O114 0.97"}, "bader_charges_e": {"Ti107": 2.31, "O114": -1.29, "F130": -0.72, "H133": 0.61}, "gap_eV": {"r²SCAN+rVV10": 1.61, "HSE06-D3(BJ)": 2.51}, "band_edges_from_the_vacuum_eV": {"r²SCAN+rVV10": {"highest_filled": -7.63, "lowest_empty": -6.03}, "HSE06-D3(BJ)": {"highest_filled": -8.16, "lowest_empty": -5.65}}, "dipole_e_Å": -1.01, "other_bonds_since_the_reactants": "Ti101–Cl122 and Ti103–F130 formed, and Ti103–Cl122 and Ti107–Cl122 parted"}, {"state": "the leaving gas", "is": "a molecule of HF", "lengths_Å": {"F132–H131": 0.92}, "stiff_vibrations_per_cm": [4094], "bonded_neighbours_Å": {"H131": "F132 0.92", "F132": "H131 0.92"}, "bader_charges_e": {"H131": 0.72, "F132": -0.72}, "homo_lumo_gap_eV": {"r²SCAN+rVV10": 9.73, "HSE06-D3(BJ)": 10.74}}]}, "structures": {"about": "Positions in Å of the reacting groups and the atoms that hold them, with the vacuum along +z. The minima and saddles are r²SCAN+rVV10's. The slab is periodic in its plane, so two bonded atoms may be printed a cell apart.", "the path's start": "O92 9.06 2.58 13.55; O96 6.71 0.86 13.55; Ti97 11.00 -0.03 14.53; Ti102 8.60 -1.73 14.53; Ti103 10.43 3.60 14.71; Ti107 7.84 1.73 14.61; O114 9.06 0.16 14.92; O119 6.74 3.28 14.87; Cl126 6.77 0.86 16.70; Cl127 13.13 1.53 17.21; F130 9.16 2.65 16.25; H131 9.40 1.99 16.97; F132 9.42 0.94 17.84; H133 8.53 0.61 17.66", "the saddle": "O92 9.07 2.56 13.56; O96 6.72 0.85 13.55; Ti97 11.01 -0.03 14.53; Ti102 8.60 -1.74 14.53; Ti103 10.43 3.60 14.70; Ti107 7.82 1.73 14.61; O114 9.06 0.14 14.98; O119 6.74 3.28 14.86; Cl126 6.78 0.86 16.66; Cl127 13.15 1.52 17.21; F130 9.17 2.68 16.28; H131 9.52 1.98 16.89; F132 9.76 0.73 17.54; H133 9.13 0.24 17.03", "the path's end": "O92 9.07 2.56 13.49; O96 6.76 0.85 13.56; Ti97 11.12 -0.08 14.61; Ti102 8.60 -1.85 14.51; Ti103 10.40 3.51 14.85; Ti107 7.83 1.87 14.62; O114 9.03 0.13 15.06; O119 6.71 3.32 14.81; Cl126 6.75 0.90 16.65; Cl127 13.21 1.52 17.19; F130 9.10 2.60 16.01; H131 11.82 0.57 17.06; F132 11.00 0.00 16.75; H133 9.05 0.21 16.03"}, "notes_on_the_results": {"doubts": ["Binding on this face swings with the number of layers. On the bare slab, split water is bound about 0.1 eV (8%) more strongly than the mean for six and seven layers, and NH₃ within 2% of it. The slab's lowest empty level lies in its lower half, about 0.2 eV inside the upper half's gap. Its Cl are crowded, as close as about 3 Å, so taking one off also releases strain.", "The path's start lies 1.61 eV above the adsorbed complex. No path up to it was converged, so a higher saddle may lie there.", "By the path's end, Ti107–Cl122 parted too. The equation doesn't show that, and the energies include it.", "One of the potential's lowest adsorbed complexes reacted as DFT relaxed it, by this step or another, so there may be a way with no barrier.", "By the path's start Cl122 has already moved by over 1 Å, with Ti101–Cl122 formed, and Ti103–Cl122 and Ti107–Cl122 parted. No saddle was located for that, and one may lie higher.", "In the adsorbed complex, from which the barrier counts, the gas is bonded to Ti97 and Ti102 and not to the reacting site. It binds there by 1.98 eV in r²SCAN+rVV10, so much of that value may be its release, and not the reaction's own barrier."]}, "run_times": ["search for the step's paths with the learned potential PET-MAD and D3(BJ) (133 atoms): 11,585 s on 16 vCPUs (AMD EPYC).", "starts for a second search with the learned potential PET-MAD and D3(BJ) (133 atoms): 759 s on 8 vCPUs (AMD EPYC).", "searches for saddles and their ends with a learned potential, and not DFT (133 atoms): 231 s on one shared H100.", "r²SCAN+rVV10 relaxation, with the learned potential PET-MAD choosing the steps, 6 runs (129 to 133 atoms): 118 to 686 s each on 16 vCPUs (AMD EPYC, Intel Xeon 6975P-C, Intel Xeon Platinum 8488C).", "r²SCAN+rVV10 single point, with a search for lower electronic states, 9 runs (129 to 133 atoms): 218 to 712 s each on 16 vCPUs (AMD EPYC, Intel Xeon).", "r²SCAN+rVV10 relaxation of a molecule in the DFT code, with the learned potential PET-MAD choosing the steps, 2 runs (2 atoms): 11 to 25 s each on 8 vCPUs (AMD EPYC, Intel Xeon).", "r²SCAN+rVV10 single point of a molecule in the DFT code, with a search for lower electronic states, 2 runs (2 atoms): 17 to 37 s each on 8 vCPUs (AMD EPYC, Intel Xeon).", "r²SCAN+rVV10 search for saddles and their ends in the DFT code, with the learned potential PET-MAD choosing the steps (133 atoms): 2,927 s on 16 vCPUs (AMD EPYC 9755).", "search for the lowest product with the learned potential PET-MAD and D3(BJ), 2 runs (131 to 133 atoms): 584 to 640 s each on 16 vCPUs (AMD EPYC).", "first guesses at the step's saddles with the learned potential PET-MAD and D3(BJ) (131 atoms): 317 s on 16 vCPUs (Intel Xeon).", "relaxations with a learned potential, and not DFT (131 atoms): 51 s on one shared H100.", "checks of the proposed structures with the learned potential PET-MAD and D3(BJ) (131 atoms): 41 s on 8 vCPUs (AMD EPYC).", "rev-vdW-DF2 single point of a molecule in the DFT code, with a search for lower electronic states, 2 runs (2 atoms): 9 to 10 s each on 8 vCPUs (AMD EPYC).", "RPBE single point of a molecule in the DFT code, with a search for lower electronic states, 2 runs (2 atoms): 6 to 8 s each on 8 vCPUs (AMD EPYC, Intel Xeon).", "HSE06-D3(BJ) single point of a molecule in the DFT code, with a search for lower electronic states, 2 runs (2 atoms): 11 to 12 s each on 8 vCPUs (AMD EPYC).", "ωB97M-V single point of a molecule in the DFT code, with a search for lower electronic states, 2 runs (2 atoms): 30 s each on 8 vCPUs (AMD EPYC).", "rev-vdW-DF2 single point, with a search for lower electronic states (129 atoms): 115 s on 16 vCPUs (AMD EPYC).", "RPBE single point, with a search for lower electronic states (129 atoms): 271 s on 16 vCPUs (AMD EPYC 9755).", "HSE06-D3(BJ) single point, with a search for lower electronic states (129 atoms): 2,242 s on 16 vCPUs (Intel Xeon).", "a run of the DFT code that needed more memory, 2 runs (129 to 131 atoms): 1,278 to 3,376 s each on 16 vCPUs (AMD EPYC, Intel Xeon).", "ωB97M-V single point, with a search for lower electronic states (129 atoms): 2,715 s on 32 vCPUs (Intel Xeon).", "rev-vdW-DF2 single points on 4 structures in the DFT code, with a search for lower electronic states (133 atoms): 1,475 s on 16 vCPUs (Intel Xeon).", "RPBE single points on 4 structures in the DFT code, with a search for lower electronic states (133 atoms): 1,516 s on 16 vCPUs (Intel Xeon).", "HSE06-D3(BJ) single points on 4 structures in the DFT code, with a search for lower electronic states (133 atoms): 6,193 s on 16 vCPUs (AMD EPYC).", "ωB97M-V single points on 4 structures in the DFT code, with a search for lower electronic states (133 atoms): 353 s on one H100.", "r²SCAN+rVV10 force constants by finite differences in the DFT code, 5 runs (129 to 133 atoms): 1,809 to 2,988 s each on 16 vCPUs (AMD EPYC, Intel Xeon).", "r²SCAN+rVV10 force constants by finite differences in the DFT code, 2 runs (2 atoms): 25 to 26 s each on 8 vCPUs (AMD EPYC)."]}